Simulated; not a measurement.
{"series": "ZrO2 with 2 Lu on cation sites and 1 anion vacancy, in a cell of 32 formula units, as a (111) film", "what_changes": "the strain", "about": "These values are gathered from the members' own records, and the series may have further members that aren't given here. A pair of members is compared in the methods that have both. The methods disagree on it if two put it in opposite orders, each by more than any stated margin, and it's otherwise too close to tell if one is within that margin. Signs are counted likewise. A percentage is null where the mean size is within the margin. Agreement between methods doesn't show that they're right.", "quantities": [{"quantity": "the monoclinic (P2₁/c) phase's energy over that of the polar phase in the film's named orientation, in meV per formula unit"}, {"quantity": "the tetragonal (P4₂/nmc) phase's energy over that of the polar phase in the film's named orientation, in meV per formula unit"}, {"quantity": "the best-oriented polar phase's energy over that of the polar phase in the film's named orientation, in meV per formula unit"}, {"quantity": "the polar phase's gap, in eV", "methods_and_checks": ["DFT, from structures that the learned potential PET-MAD proposed. Each semilocal functional has its own relaxations, and any other method is a single point on those of r²SCAN+rVV10. A film is a bulk cell, strained from its own composition's stress-free polar phase. The gap counts a defect's level. The nearest checks against measurements follow. The HSE06 gap, against a film of Hf0.5Zr0.5O2: 6% too high on 1 value (mark 10%). This met our marks."], "agreement": {"margin": 0.03, "all methods": {"on_each_pair's_order": {"agree": 3, "disagree": 0}}, "r²SCAN against r²SCAN+rVV10": {"on_each_pair's_order": {"agree": 3, "disagree": 0}, "mean_difference": 0.0767, "mean_absolute_difference_as_percent_of_the_mean_size": 2.0}, "PBEsol against r²SCAN+rVV10": {"on_each_pair's_order": {"agree": 3, "disagree": 0}, "mean_difference": -0.393, "mean_absolute_difference_as_percent_of_the_mean_size": 10.5}, "LDA against r²SCAN+rVV10": {"on_each_pair's_order": {"agree": 3, "disagree": 0}, "mean_difference": -0.423, "mean_absolute_difference_as_percent_of_the_mean_size": 11.3}, "HSE06 against r²SCAN+rVV10": {"on_each_pair's_order": {"agree": 3, "disagree": 0}, "mean_difference": 1.12, "mean_absolute_difference_as_percent_of_the_mean_size": 30.0}}}, {"quantity": "the barrier to uniform reversal by the tetragonal structure, in meV per formula unit"}, {"quantity": "the barrier to uniform reversal across the cation planes, in meV per formula unit"}, {"quantity": "the barrier on the lowest free path found, in meV per formula unit"}, {"quantity": "the polarisation that reverses by the tetragonal structure, in μC/cm²", "methods_and_checks": ["DFT, from structures that the learned potential PET-MAD proposed. Each semilocal functional has its own relaxations, and any other method is a single point on those of r²SCAN+rVV10. A film is a bulk cell, strained from its own composition's stress-free polar phase. The nearest checks against measurements follow, for r²SCAN+rVV10. The polarisation by the tetragonal route, against spontaneous ones inferred from Y-doped HfO2 films: 12% off on 3 values (mark 20%). This met our marks. That polarisation, against √3 times the remanent one of (111) HfO2 films with Ce, Y or Zr: 2.1 times as large on 5 values (mark 20%); the changes are 46% off; 2 of 2 go the right way. This missed our marks. A remanent value counts only the part of a film that is polar and switches."], "agreement": {"all methods": {"on_each_pair's_order": {"agree": 3, "disagree": 0}}, "r²SCAN against r²SCAN+rVV10": {"on_each_pair's_order": {"agree": 3, "disagree": 0}, "mean_difference": -1.87, "mean_absolute_difference_as_percent_of_the_mean_size": 3.9}, "PBEsol against r²SCAN+rVV10": {"on_each_pair's_order": {"agree": 3, "disagree": 0}, "mean_difference": 0.767, "mean_absolute_difference_as_percent_of_the_mean_size": 1.6}, "LDA against r²SCAN+rVV10": {"on_each_pair's_order": {"agree": 3, "disagree": 0}, "mean_difference": 2.27, "mean_absolute_difference_as_percent_of_the_mean_size": 4.7}}}, {"quantity": "the polarisation that reverses across the cation planes, in μC/cm²", "methods_and_checks": ["DFT, from structures that the learned potential PET-MAD proposed. Each semilocal functional has its own relaxations, and any other method is a single point on those of r²SCAN+rVV10. A film is a bulk cell, strained from its own composition's stress-free polar phase. The nearest checks against measurements follow, for r²SCAN+rVV10. The polarisation by the tetragonal route, against spontaneous ones inferred from Y-doped HfO2 films: 12% off on 3 values (mark 20%). This met our marks. That polarisation, against √3 times the remanent one of (111) HfO2 films with Ce, Y or Zr: 2.1 times as large on 5 values (mark 20%); the changes are 46% off; 2 of 2 go the right way. This missed our marks. A remanent value counts only the part of a film that is polar and switches."], "agreement": {"all methods": {"on_each_pair's_order": {"agree": 2, "disagree": 1}}, "r²SCAN against r²SCAN+rVV10": {"on_each_pair's_order": {"agree": 3, "disagree": 0}, "mean_difference": 1.37, "mean_absolute_difference_as_percent_of_the_mean_size": 2.0}, "PBEsol against r²SCAN+rVV10": {"on_each_pair's_order": {"agree": 2, "disagree": 0, "too_close_to_tell": 1}, "mean_difference": -0.133}, "LDA against r²SCAN+rVV10": {"on_each_pair's_order": {"agree": 2, "disagree": 1}, "mean_difference": 0.333, "mean_absolute_difference_as_percent_of_the_mean_size": 0.9}}}]}